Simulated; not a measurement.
{"formula": "CuMgPdO4", "space_group": "Imma", "property": "Bader charges", "method": {"name": "r²SCAN+U (U = 3 eV on Cu), with Bader's analysis of the density", "program": "our DFT code", "known_error": "In our tests on over 100 crystals, our DFT code's and VASP's mean charges of an element differed by 0.01 e in the median, and by about 0.3 e at most, in perchlorates, where our DFT code's match a calculation with all the electrons."}, "notes": ["Sites are numbered by element in the order of the structure's list, and are given only where an element's atoms differ by 0.05 e or more.", "A Bader charge is not an oxidation state: in a salt it's usually smaller, and in an alloy it also counts how the atoms share the space.", "Our own script averages the atoms' charges, and gives any maximum of the density on a bond between two like atoms of a non-metal or metalloid to those atoms.", "The remaining notes are on the crystal's structure and ground state.", "In our tests on ten oxides and oxychlorides of divalent Cu, the gap in r²SCAN with a U missed measured ones by 0.4 eV on average, and was from 1.0 too narrow to 0.4 too wide.", "r²SCAN+U can choose the wrong magnetic order, or give one to a crystal that really has none.", "Where Cu is beyond divalent, the gap and the moments can be false: r²SCAN with a U gave both to LaCuO₃, whose films are paramagnetic metals (Wang et al., arXiv:2504.07369, 2025)."], "values": {"mean_charges_e": {"Cu": 1.22, "Mg": 1.75, "Pd": 1.51, "O": -1.12}, "charges_of_unlike_sites_e": {"O1": -1.17, "O2": -1.07}, "mean_basin_volumes_Å3": {"Cu": 9.2, "Mg": 5.4, "Pd": 10.7, "O": 13.0}}, "structure": {"cell": {"a": 5.764, "b": 5.964, "c": 8.981}, "sites": [["Cu", "4c", 0.25, 0.25, 0.25], ["Mg", "4e", 0, 0.25, 0.6542], ["Pd", "4a", 0, 0, 0], ["O", "8h", 0, 0.0267, 0.2232], ["O", "8i", 0.2308, 0.25, 0.9841]], "relaxed_in": "r²SCAN+U (U = 3 eV on Cu)", "starting_structure": "a calculated one from the Alexandria database"}, "ground_state": {"method": "r²SCAN+U", "program": "our DFT code", "energy_above_hull_meV_per_atom": 23, "magnetic_order": "antiferromagnetic"}, "run_times": {"this_property": ["Our DFT code, r²SCAN+U single point with Bader charges (28 atoms, 192 k-points, spin-polarised): 2.2 min on 16 vCPUs (AMD EPYC)."]}}